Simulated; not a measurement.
{"formula": "Mg3Zn9Ga2", "space_group": "Immm", "property": "orbital make-up of the electronic states", "method": {"name": "r²SCAN, with Löwdin's projections of the states", "program": "our DFT code", "known_error": "In our tests on 61 crystals, our DFT code and VASP agreed within 0.05 eV on a centre and 1 point on a share nine times in ten, but another choice of orbitals often changes a share by 10 to 60% of itself, and typically moves a centre by 0.1 eV, or by 0.3 for an early metal's d and 0.7 for a metal's p."}, "notes": ["Our DFT code projects the states on free atoms' orbitals, made orthogonal by Löwdin's method, and our own script averages over energy, so counts and shares are approximate.", "A shell's centre is the mean energy of the middle 80% of its filled states, over all its element's atoms, and its marks are the means around their 10% and 90% points. Its count includes its share of the bonds, so a formally empty shell has one too.", "In our tests against measurement (in arXiv:1505.05245 and arXiv:2007.11150), r²SCAN put the d states of Zn and Cd 1.6 to 3.2 eV too high.", "Energies are from the Fermi level, and states are counted down to −17 eV. A shell may have gaps between its marks, so its centre is a mean and needn't be a level. Weight in a distant band can pull a mark far out, and the centre too.", "Densities of states are of both spins, and are converged to about 5%, except beside narrow peaks and in dips. Those at the Fermi level are averaged over about 0.1 eV, so beside a steep edge they take in its tail."], "caution": "Some of these results are doubtful; see the notes after them.", "values": {"filled_shells": {"Zn 3d": {"electrons_per_atom": 10.0, "centre_eV": -7.8, "lower_mark_eV": -8.3, "upper_mark_eV": -7.3}, "Ga 4s": {"electrons_per_atom": 1.6, "centre_eV": -6.76, "lower_mark_eV": -10.0, "upper_mark_eV": -2.0}, "Ga 4p": {"electrons_per_atom": 3.5, "centre_eV": -3.71, "lower_mark_eV": -8.0, "upper_mark_eV": -0.8}}, "states_at_the_fermi_level_per_eV_per_atom": 0.25, "mean_states_per_eV_per_atom_in_ranges_from_the_fermi_level": {"−1.5 to 0 eV": 0.29, "−0.3 to 0 eV": 0.27, "0 to 0.3 eV": 0.27, "0 to 1.5 eV": 0.28}, "shares_at_the_fermi_level_percent": {"Ga 4p": 19, "Ga 4s": 4, "Zn 3d": 2, "the rest": 76}, "states_at_the_fermi_level_per_eV_per_atom_of_its_element": {"Zn 3d": 0.007, "Ga 4s": 0.062, "Ga 4p": 0.34}}, "structure": {"cell": {"a": 4.105, "b": 9.879, "c": 11.265}, "sites": [["Mg", "2a", 0, 0, 0], ["Mg", "4i", 0, 0, 0.2798], ["Zn", "2d", 0.5, 0, 0.5], ["Zn", "8l", 0, 0.2795, 0.1558], ["Zn", "8l", 0, 0.3746, 0.3681], ["Ga", "4h", 0, 0.1628, 0.5]], "relaxed_in": "r²SCAN", "starting_structure": "a calculated one from the Alexandria database"}, "ground_state": {"method": "r²SCAN", "program": "our DFT code", "energy_above_hull_meV_per_atom": 72, "magnetic_order": "none"}, "notes_on_the_results": {"notes": ["Within 1.5 eV of the Fermi level the density of states, per eV and atom and averaged over about 0.1 eV, is highest (0.32) at −0.80 eV. Within 1.5 eV of the Fermi level it is lowest (0.24) at the upper end of that range.", "The rest of the states lies in shells that aren't named, such as most elements' outer s, or in no orbital, as between the atoms. At the Fermi level it is so large that the named shells are a poor description. Most metals' empty p shells aren't projected on, so their neighbours' counts and shares take in part of that weight."]}, "run_times": {"this_property": ["Our DFT code, r²SCAN single point with density of states (14 atoms, 9×9×9 k-mesh, 17×17×17 k-mesh for the density of states): 67 s on 16 vCPUs (AMD EPYC)."]}}